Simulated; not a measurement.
{"formula": "MgZr2TaN4", "space_group": "P2/m", "property": "relaxed structure and formation energy", "method": {"name": "r²SCAN", "program": "dft", "known_error": "On compounds other than oxides and halides in our tests, it missed measured formation enthalpies by 0.06 eV per atom and volumes by 1.6% on average. Its competing phases and elements may have used any of our builds. Put on one zero, their energies agreed within 0.13 meV per atom in nine of ten, but about one magnetic run in fifty ended in another state."}, "notes": ["A learned potential took the relaxation's first steps, and DFT finished it. No distortion of lower symmetry was looked for, except any that an order of spins or orbitals brings, so the crystal may be unstable against one.", "The values with spin–orbit coupling rest on a further run, with no atom moved. All the others leave it out.", "The hull is built from a list of measured and predicted phases of these elements, in the same method. Most of those were relaxed by a learned potential and then loosely by DFT, which in a few left the potential's cell as it was.", "In our tests the cohesive energies of 22 transition metals missed by 0.4 eV per atom on average, and a compound carries its elements' errors in proportion.", "The states at the Fermi level are averaged over about 0.1 eV.", "A label such as Zr1 counts that element's sites, in the structure's order.", "The formation energy is relative to hcp Mg, ω-Zr (lower in r²SCAN than its usual form), bcc Ta and N₂ molecules.", "Our list of phases has no other structure of this formula, so none was compared."], "structure": {"cell": {"a": 5.447, "b": 3.168, "c": 5.494, "beta": 109.39}, "sites": [["Mg", "1a", 0, 0, 0], ["Zr", "1e", 0.5, 0.5, 0], ["Zr", "1g", 0.5, 0, 0.5], ["Ta", "1f", 0, 0.5, 0.5], ["N", "2m", 0.2347, 0, 0.7464], ["N", "2n", 0.2413, 0.5, 0.2523]], "relaxed_in": "r²SCAN", "before_relaxation": {"source": "a calculated one from the Alexandria database", "space_group": "P2/m", "cell": {"a": 5.489, "b": 3.182, "c": 5.527, "beta": 109.17}, "sites": [["Mg", "1a", 0, 0, 0], ["Zr", "1e", 0.5, 0.5, 0], ["Zr", "1g", 0.5, 0, 0.5], ["Ta", "1f", 0, 0.5, 0.5], ["N", "2m", 0.2315, 0, 0.745], ["N", "2n", 0.2395, 0.5, 0.2516]]}}, "values": {"formation_energy_eV_per_atom": -1.584, "energy_above_hull_meV_per_atom": 93, "cohesive_energy_eV_per_atom": 6.61, "band_gap_eV": 0.0, "states_at_fermi_level_per_eV_per_atom": 0.26, "unenhanced_sommerfeld_coefficient_mJ_per_K2_per_mol_of_atoms": 0.61, "density_g_per_cm3": 8.24, "volume_Å3_per_atom": 11.18, "magnetic_order": "none", "formation_energy_with_spin_orbit_eV_per_atom": -1.581, "band_gap_with_spin_orbit_eV": 0.0, "states_at_fermi_level_with_spin_orbit_per_eV_per_atom": 0.26, "dimensions_of_bonding": 3, "is_polar": false, "nearest_neighbours_Å": {"Mg–N": 2.18, "Ta–N": 2.18, "Zr–N": 2.25}, "neighbours": {"Mg": "6 N (2 at 2.18 and 4 at 2.22 Å) [MgN₆ octahedron]", "Zr1": "6 N at 2.28 Å, 4 Mg at 3.15 Å, 2 Ta at 3.16 Å and 6 Zr at 3.17 Å [ZrN₆ octahedron]", "Zr2": "6 N (4 at 2.25 and 2 at 2.28 Å), 4 Ta at 3.15 Å, 2 Mg at 3.16 Å and 6 Zr at 3.17 Å [ZrN₆ octahedron]", "Ta": "6 N (2 at 2.18 and 4 at 2.20 Å), 6 Zr (4 at 3.15 and 2 at 3.16 Å), 2 Ta at 3.17 Å and 4 Mg at 3.17 Å [TaN₆ octahedron]", "N1": "1 Mg at 2.18 Å, 2 Ta at 2.20 Å and 3 Zr at 2.28 Å", "N2": "1 Ta at 2.18 Å, 2 Mg at 2.22 Å and 3 Zr (2 at 2.25 and 1 at 2.28 Å)"}, "shortest_distances_of_other_pairs_Å": {"Mg–Mg": 3.17}, "lowest_mixture_of_other_formulas": [{"formula": "MgZr3N4", "space_group": "Pm-3m", "share_of_atoms": 0.5, "formation_energy_eV_per_atom": -1.813, "structure_is_from": "our own calculations"}, {"formula": "MgTa2N3", "space_group": "P6_3/mcm", "share_of_atoms": 0.375, "formation_energy_eV_per_atom": -1.404, "structure_is_from": "the Materials Project"}, {"formula": "ZrN", "space_group": "P6_3/mmc", "share_of_atoms": 0.125, "formation_energy_eV_per_atom": -1.953, "structure_is_from": "our own calculations"}], "energy_above_that_mixture_meV_per_atom": 93}, "notes_on_the_results": {"notes": ["Through its 6 N, Mg shares edges with 2 Mg, 6 Zr and 4 Ta, and corners with 6 Zr. Through its 6 N, Zr1 shares edges with 4 Mg, 6 Zr and 2 Ta, and corners with 6 Ta. Through its 6 N, Zr2 shares edges with 2 Mg, 6 Zr and 4 Ta, and corners with 6 Mg. Through its 6 N, Ta shares edges with 4 Mg, 6 Zr and 2 Ta, and corners with 6 Zr.", "The ZrN in the mixture lies 16 meV per atom below a measured form, which is in space group Fm-3m (COD 1538058).", "No lower state came from starting with parallel or opposed spins."]}, "run_times": {"relaxation_and_ground_state": ["The learned potential PET-MAD, first guess at the structure, which DFT may not use (8 atoms): 13 s on 4 vCPUs (Intel Xeon).", "r²SCAN single point, 6 runs (8 atoms): from 7 s (384 k-points, light settings) to 19 s (336 k-points, spin-polarised, light settings) on 4 vCPUs (Intel Xeon), summing to 75 s.", "r²SCAN single point, 6 runs: from 6 s to 9 s (both of those: 16 atoms, 168 k-points, spin-polarised, light settings) on 16 vCPUs (AMD EPYC), summing to 46 s.", "r²SCAN relaxation, 2 runs (8 atoms): 9 s (420 k-points, 5 steps) and 11 s (960 k-points, 4 steps) on 16 vCPUs (AMD EPYC).", "r²SCAN single point with band energies (8 atoms, 490 k-points, bands at 690 k-points): 8 s on 16 vCPUs (AMD EPYC).", "r²SCAN single point with density of states (8 atoms, 250 k-points, 2,000-point k-mesh for the density of states): 9 s on 16 vCPUs (AMD EPYC).", "r²SCAN+SOC single point with density of states (8 atoms, 250 k-points, 2,000-point k-mesh for the density of states): 25 s on 16 vCPUs (AMD EPYC).", "Together these used 35 vCPU-minutes."]}}